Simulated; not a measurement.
{"formula": "LiZnP", "space_group": "F-43m", "property": "relaxed structure and ground state", "method": {"name": "B3LYP", "program": "dft", "in_general": "The crystal is relaxed with density functional theory in a plane-wave PAW code, using B3LYP, a hybrid functional that was fitted to molecules, with a fifth of exact exchange, with spin. DFT starts from a learned potential's guess (PET-MAD or PET-OMat) where that lies near the starting structure, and from the starting structure too where the guess goes far. A few collinear magnetic orders are tried wherever a moment survives, and the relaxation keeps the starting symmetry unless such an order lowers it. All this is at 0 K, for perfectly ordered crystals, without zero-point energy, spin–orbit coupling, a Hubbard U or long-range dispersion forces. Here r²SCAN relaxes each crystal first and searches its magnetic orders. B3LYP then relaxes it again on a coarser k-mesh, and its energy is corrected to the usual mesh by the change that r²SCAN shows between the two. In HSE06, where we tested it, that leaves an error of about 2 meV per atom in an insulator, and up to 20 in a metal. Where both functionals give a crystal no moments and a gap of over 0.15 eV, and r²SCAN shows that the coarser mesh displaces its structure, that is corrected in the same way."}, "structure": {"cell": {"a": 5.804}, "sites": [["Li", "4a", 0, 0, 0], ["Zn", "4b", 0.5, 0.5, 0.5], ["P", "4c", 0.25, 0.25, 0.25]], "relaxed_in": "B3LYP", "starting_structure": "a measured one from the Crystallography Open Database", "before_relaxation": {"space_group": "F-43m", "cell": {"a": 5.779}, "sites": [["Li", "4a", 0, 0, 0], ["Zn", "4b", 0.5, 0.5, 0.5], ["P", "4c", 0.25, 0.25, 0.25]]}}, "values": {"volume_Å3_per_atom": 16.3, "density_g_per_cm3": 3.51, "formation_energy_eV_per_atom": -0.712, "band_gap_eV": 2.55, "least_direct_gap_eV": 2.55, "magnetic_order": "none"}, "measured": ["Measured at an unlisted temperature: a = 5.779 Å (Monatshefte für Chemie 80, 734, 1949; COD 1538772). The relaxed volume is 1.3% larger."], "notes_on_the_results": {"notes": ["Relaxed LiZnP: space group F-43m, 3 atoms in the primitive cell, 16.30 Å³ per atom, 3.51 g/cm³", "Neighbours: Li has 4 P at 2.51 Å and 6 Zn at 2.90 Å [LiP₄ tetrahedron]. Zn has 4 P at 2.51 Å and 6 Li at 2.90 Å [ZnP₄ tetrahedron]. P has 4 Li at 2.51 Å and 4 Zn at 2.51 Å [PLi₄Zn₄ cube].", "Formation energy: −0.712 eV per atom, from bcc Li (space group Im-3m), hcp Zn (space group P6_3/mmc) and black P (space group Cmce; measured enthalpies start from red P or else from white P, which lies higher).", "Magnetism: no moments.", "r²SCAN had relaxed the crystal to 15.48 Å³ per atom.", "Band gap (B3LYP): 2.55 eV, direct, at Γ. On this structure r²SCAN's gap is 1.67 eV, from Γ to X, and its least direct gap is 1.86 eV."]}, "run_times": {"this_calculation": ["r²SCAN single point, 4 runs (3 atoms): from 2 s (5×5×5 k-mesh) to 4 s (6×6×6 k-mesh, spin-polarised) on 4 vCPUs (AMD EPYC), summing to 12 s.", "r²SCAN relaxation (3 atoms, 6×6×6 k-mesh, 4 steps): 3 s on 4 vCPUs (AMD EPYC).", "B3LYP relaxation (3 atoms, 5×5×5 k-mesh, 5 steps): 6 s on 16 vCPUs (AMD EPYC).", "r²SCAN single point with band energies, 2 runs (3 atoms, 6×6×6 k-mesh): 2 s (bands at 46 k-points) and 2 s (bands at 6 k-points) on 4 vCPUs (AMD EPYC).", "B3LYP single point with band energies (3 atoms, 6×6×6 k-mesh, bands at 1 k-point): 12 s on 16 vCPUs (AMD EPYC).", "Together these used 6.1 vCPU-minutes."]}}